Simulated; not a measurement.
{"formula": "ZrAuGaAl", "space_group": "Pmmm", "property": "optical response and colour of a metal", "method": {"name": "r²SCAN", "program": "dft", "known_error": "In our tests on 21 metals, its reflectance near 633 nm missed the measured one by 4 percentage points in the median, but by 19 to 28 in copper, TiN and AuAl₂, and in an earlier test by 38 in VN."}, "notes": ["The spectrum is that of independent particles, without local fields or spin–orbit coupling. The free electrons' damping isn't calculated, but taken as 0.1 eV. The transitions between bands are smeared by 0.1 eV, and their lifetimes, which would smooth peaks and dips, are left out.", "A reflectance is a flat surface's at normal incidence, and the colour is that of its mirror reflection in daylight. They and ε are means over polarisations. The film is free-standing and has that mean ε, and the sunlight is AM1.5G. The sphere is far smaller than the wavelength, and a value for a range is a mean over photon energy.", "r²SCAN puts the filled d bands of Au too high, so any transitions from them begin too low, in a true metal by some tenths of an eV.", "The lowest plasmon is taken as the first energy at which ε₁ rises through zero with an ε₂ under 2, or under 5 if that zero is sharp. The strongest peak of energy loss can lie far higher. Over 8 eV ε₁ often grazes zero, so the plasmon can be many eV wide, and another zero could have counted. Its energy hasn't been tested against measurement."], "structure": {"cell": {"a": 3.978, "b": 4.084, "c": 4.288}, "sites": [["Zr", "1a", 0, 0, 0], ["Au", "1g", 0, 0.5, 0.5], ["Ga", "1f", 0.5, 0.5, 0], ["Al", "1d", 0.5, 0, 0.5]], "relaxed_in": "r²SCAN", "starting_structure": "a calculated one from the Alexandria database"}, "values": {"unscreened_plasma_energy_of_free_electrons_eV": 5.18, "least_unscreened_plasma_energy_over_polarisations_eV": 4.82, "polarisation_of_plasmon_and_onset": "along a", "lowest_plasmon_eV": 15.14, "interband_onset_eV": null, "reflectance_percent": {"450 nm": 50, "550 nm": 49, "633 nm": 51, "650 nm": 51}, "permittivity_at_633_nm": {"ε1": 3.6, "ε2": 20}, "interband_ε2": {"0.5 eV": 26, "0.75 eV": 25, "1 eV": 23, "1.25 eV": 21, "1.5 eV": 19, "2 eV": 20, "3 eV": 17, "5 eV": 12}, "colour_CIELAB": {"L*": 76, "a*": 2, "b*": -1, "C*": 2}, "sunlight_absorbed_by_an_opaque_piece_percent": 45, "daylight_through_a_10_nm_film_percent": 24, "width_of_hyperbolic_range_eV": 0.0, "absorption_of_a_small_sphere_in_water_um2_per_um3": {"400 to 700 nm": 13, "700 to 1350 nm": 6.5}, "mean_interband_ε2_from_800_to_2500_nm": 23}, "ground_state": {"method": "r²SCAN", "program": "dft", "energy_above_hull_meV_per_atom": 46, "magnetic_order": "none"}, "notes_on_the_results": {"notes": ["The free electrons' plasma energy is 5.18 eV (5.6 along a, 5.1 along b and 4.8 along c). The plasmon is given for light polarised along a, where the crystal conducts best. That polarisation's ε₁ first rises through zero at 1.35 eV, but with an ε₂ of 16 that is too damped to count as a plasmon. The lowest zero that is sharp, or has little loss, is the plasmon at 15.14 eV.", "Up to 8 eV, the mean ε₂ of the transitions between bands has a local peak of 26 at 0.6 eV. For light polarised along a, the ε₂ of the transitions between bands is already over 1 at 0.3 eV, the lowest energy that is looked at, so no onset is given. A clear window, in which it stays under 1 just above the plasmon, is looked for only where the plasmon lies under 5 eV.", "At 633 nm, by axis, ε is 3.2 + 15i along a, 6.0 + 22i along b and 1.7 + 25i along c. Depending on the polarisation, it reflects 45% along a, 52% along b and 56% along c, a contrast of 11 points.", "The absorption of a small sphere of it in water has no strong, clear peak between 0.5 and 5 eV, but rises to 46 μm² per μm³ by 5 eV. The sphere's plasmon needs ε₁ near −3.5 and a small ε₂.", "From 2.87 eV to 5.00 eV, ε₁ is negative for one polarisation and positive for another, and that is the widest of several such stretches. But to count as hyperbolic it has to be larger in size than ε₂ in both, and no such range is 0.05 eV wide. Within that stretch it comes nearest at 3.88 eV, where ε is 4.5 + 12i along a, −0.36 + 13i along b and −4.5 + 11i along c."]}, "run_times": {"this_property": ["r²SCAN single point with independent-particle optics (4 atoms, 864 k-points, 432-point k-mesh for the optics, 52 bands, k·p interpolation between the k-points): 35 s on 4 vCPUs (AMD EPYC)."]}}